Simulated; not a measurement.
{"material": "amorphous Co₇₉B₁₆Si₅", "nominal_atomic_percent": {"B": 16.0, "Co": 79.0, "Si": 5.0}, "how_its_cells_were_made": "The learned potential PET-OMat-S 1.0 cooled 4 melts of about 100 atoms (starting temperature 2300 to 2800 K) at 63 to 77 K/ps, with its pressure corrected to DFT's, to 45% of their starting temperature, and then to 300 K in a few ps. VASP, in r²SCAN at one k-point, with collinear spin from a ferromagnetic start, then relaxed each glass's atoms and volume at 0 K. So fast a quench leaves more disorder than a real glass has, and the composition may really crystallise or unmix.", "cell": "Number 2 of 4. One cell's values scatter about the glass's.", "atoms_in_the_cell": {"B": 16, "Co": 80, "Si": 5}, "structure": {"method": "A learned potential's quench, relaxed in r²SCAN by VASP.", "cubic_cell_side_angstrom": 10.033, "positions_angstrom": {"B": [[5.98, 4.62, 0.42], [3.86, 4.78, 6.65], [5.34, 0.18, 5.9], [7.75, 9.8, 4.0], [4.3, 1.97, 7.89], [8.31, 1.43, 6.73], [1.3, 2.72, 2.48], [1.92, 3.18, 0.78], [7.33, 3.3, 0.03], [3.06, 8.01, 1.53], [8.7, 6.28, 7.93], [8.57, 8.02, 1.16], [0.91, 1.41, 5.29], [9.97, 8.99, 8.22], [0.23, 8.16, 1.6], [9.81, 4.45, 5.79]], "Co": [[0.3, 4.41, 1.98], [9.1, 2.39, 2.35], [5.68, 7.94, 9.52], [1.14, 8.06, 3.43], [7.11, 0.96, 2.59], [3.24, 6.62, 2.97], [4.77, 6.45, 6.33], [5.61, 3.06, 9.04], [5.66, 0.61, 9.36], [9.92, 4.65, 7.93], [7.48, 5.06, 9.04], [1.14, 5.56, 3.98], [4.96, 5.49, 8.74], [0.58, 6.37, 6.31], [9.69, 9.37, 0.07], [5.81, 2.58, 1.32], [0.33, 3.15, 4.29], [6.09, 4.17, 7.04], [6.91, 6.59, 0.96], [7.83, 3.26, 5.75], [7.07, 9.34, 0.71], [3.84, 0.9, 4.65], [3.89, 7.76, 8.1], [1.91, 9.6, 5.22], [3.41, 3.71, 8.23], [1.79, 8.43, 7.18], [1.11, 0.81, 3.36], [2.31, 1.71, 6.8], [1.7, 0.18, 8.84], [6.19, 1.71, 4.8], [3.84, 6.42, 0.48], [3.31, 9.21, 3.19], [5.13, 8.01, 1.88], [0.36, 7.03, 8.62], [7.82, 4.5, 1.56], [10.0, 0.17, 6.66], [6.05, 4.79, 4.83], [1.86, 4.14, 6.23], [8.83, 1.39, 4.56], [4.3, 2.91, 5.98], [1.67, 4.98, 9.8], [2.52, 2.75, 4.3], [7.44, 9.9, 5.91], [3.69, 4.89, 4.55], [8.14, 5.54, 6.23], [9.22, 9.93, 2.32], [3.06, 1.69, 2.09], [6.98, 7.64, 5.34], [4.07, 8.64, 5.65], [5.2, 5.08, 2.3], [8.12, 7.73, 9.2], [7.96, 2.83, 8.17], [7.91, 10.01, 8.33], [1.45, 6.53, 1.52], [2.08, 7.88, 9.68], [5.13, 7.09, 4.09], [0.75, 1.52, 0.84], [3.4, 1.65, 9.74], [3.83, 9.33, 0.05], [3.89, 0.07, 7.55], [7.03, 3.22, 3.33], [4.99, 0.39, 1.8], [8.82, 8.0, 6.83], [6.17, 1.57, 7.17], [8.71, 4.67, 3.93], [5.68, 9.46, 3.97], [2.48, 5.94, 7.78], [3.92, 3.94, 0.52], [2.68, 4.35, 2.41], [5.95, 8.91, 7.39], [9.47, 9.06, 4.68], [7.42, 8.24, 2.87], [1.38, 2.81, 8.72], [6.63, 6.74, 7.61], [9.23, 6.58, 2.37], [9.46, 3.48, 9.98], [8.0, 1.45, 0.38], [4.68, 2.93, 3.41], [10.01, 2.59, 6.67], [1.74, 9.53, 1.38]], "Si": [[9.16, 6.85, 4.62], [9.38, 5.82, 0.21], [9.69, 1.34, 8.75], [7.06, 6.06, 3.22], [2.59, 6.92, 5.31]]}}, "density": {"method": "The volume that VASP's r²SCAN gave after the learned potential's quench.", "known_error": "Against 31 measured amorphous metals it was 3% high on average, and its root-mean-square error in a change was 9%.", "g_per_cm3": 8.27}}